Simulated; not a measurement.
{"series": "A radical breaks one of a surface atom's bonds (the etchant: Cl; the surface: Si(100)-(2×1), with one Cl on each dimer atom; the site: 1; the bond: to *Si (a back bond); the atom's end groups: Cl; the atom's bonds to the solid: 3; the atom that the radical attacks: the reacting one)", "what_changes": "the reacting element", "about": "These values are gathered from the members' own records, and the series may have further members that aren't given here. A pair of members is compared in the methods that have both. The methods disagree on it if two put it in opposite orders, each by more than any stated margin, and it's otherwise too close to tell if one is within that margin. Signs are counted likewise. A percentage is null where the mean size is within the margin. Agreement between methods doesn't show that they're right.", "quantities": [{"quantity": "the adsorption energy, in eV", "methods_and_checks": [{"for": ["C", "Sn"], "about": "Plane-wave PAW DFT on slabs in the DFT code, with no zero-point terms. A learned potential proposed the structures, r²SCAN+rVV10 converged them, and any other method is a single point on those. For five abstractions of H from silanes and germane by H or Br atoms in the gas, whose measured activation energies are 0.03 to 0.22 eV, r²SCAN+rVV10 and HSE06-D3(BJ) gave no barrier, and CCSD(T) on r²SCAN+rVV10's paths was 67% too low, so all missed our mark. The highest step of one atom's removal didn't predict the measured activation energies of eight whole etches of Si and SiO₂, and missed our mark. Three of those, all by halogens or their atoms, had a stage for which no path to a stable product was found, and the other five were off by 0.8 eV on average (about 80%). RPBE has no dispersion term, so can put a state that dispersion binds, as it does a large adsorbed molecule, far too high. The methods' agreement is therefore also counted without it."}, {"for": ["Ge", "Si"], "about": "Plane-wave PAW DFT on slabs in the DFT code, with no zero-point terms. A learned potential proposed the structures, r²SCAN+rVV10 converged them, and any other method is a single point on those. For five abstractions of H from silanes and germane by H or Br atoms in the gas, whose measured activation energies are 0.03 to 0.22 eV, r²SCAN+rVV10 and HSE06-D3(BJ) gave no barrier, and CCSD(T) on r²SCAN+rVV10's paths was 67% too low, so all missed our mark. The highest step of one atom's removal didn't predict the measured activation energies of eight whole etches of Si and SiO₂, and missed our mark. Three of those, all by halogens or their atoms, had a stage for which no path to a stable product was found, and the other five were off by 0.8 eV on average (about 80%). RPBE has no dispersion term, so can put a state that dispersion binds, as it does a large adsorbed molecule, far too high. The methods' agreement is therefore also counted without it. A value “on a cluster” is a hybrid's on the slab, corrected to the named method on a cluster that is cut from it, and so isn't independent of that hybrid's."}], "members": [{"member": "C", "note": "Its own record lists a doubt. A search for the etchant's first reaction there has a record of its own.", "r²SCAN+rVV10": -0.36, "HSE06-D3(BJ)": -0.26, "rev-vdW-DF2": -0.48, "RPBE": -0.18}, {"member": "Ge", "note": "Its own record lists a doubt.", "r²SCAN+rVV10": -0.37, "CCSD(T) on a cluster": -0.02, "HSE06-D3(BJ)": -0.24, "rev-vdW-DF2": -0.51, "RPBE": 0.16}, {"member": "Si", "note": "Its own record lists a doubt.", "r²SCAN+rVV10": -0.26, "CCSD(T) on a cluster": -0.11, "rev-vdW-DF2": -0.4, "ωB97M-V on a cluster": -0.11}, {"member": "Sn", "note": "Its own record lists a doubt. One of its states has partly filled levels, and so no true spin state.", "r²SCAN+rVV10": -0.37, "HSE06-D3(BJ)": -0.28, "rev-vdW-DF2": -0.48, "RPBE": -0.17}]}, {"quantity": "the reaction energy, in eV", "methods_and_checks": [{"for": ["C", "Sn"], "about": "Plane-wave PAW DFT on slabs in the DFT code, with no zero-point terms. A learned potential proposed the structures, r²SCAN+rVV10 converged them, and any other method is a single point on those. For five abstractions of H from silanes and germane by H or Br atoms in the gas, whose measured activation energies are 0.03 to 0.22 eV, r²SCAN+rVV10 and HSE06-D3(BJ) gave no barrier, and CCSD(T) on r²SCAN+rVV10's paths was 67% too low, so all missed our mark. The highest step of one atom's removal didn't predict the measured activation energies of eight whole etches of Si and SiO₂, and missed our mark. Three of those, all by halogens or their atoms, had a stage for which no path to a stable product was found, and the other five were off by 0.8 eV on average (about 80%). RPBE has no dispersion term, so can put a state that dispersion binds, as it does a large adsorbed molecule, far too high. The methods' agreement is therefore also counted without it."}, {"for": ["Ge", "Si"], "about": "Plane-wave PAW DFT on slabs in the DFT code, with no zero-point terms. A learned potential proposed the structures, r²SCAN+rVV10 converged them, and any other method is a single point on those. For five abstractions of H from silanes and germane by H or Br atoms in the gas, whose measured activation energies are 0.03 to 0.22 eV, r²SCAN+rVV10 and HSE06-D3(BJ) gave no barrier, and CCSD(T) on r²SCAN+rVV10's paths was 67% too low, so all missed our mark. The highest step of one atom's removal didn't predict the measured activation energies of eight whole etches of Si and SiO₂, and missed our mark. Three of those, all by halogens or their atoms, had a stage for which no path to a stable product was found, and the other five were off by 0.8 eV on average (about 80%). RPBE has no dispersion term, so can put a state that dispersion binds, as it does a large adsorbed molecule, far too high. The methods' agreement is therefore also counted without it. A value “on a cluster” is a hybrid's on the slab, corrected to the named method on a cluster that is cut from it, and so isn't independent of that hybrid's."}], "members": [{"member": "C", "note": "Other bonds changed too, so its value isn't this step's. A search for the etchant's first reaction there has a record of its own."}, {"member": "Ge", "note": "Its own record lists a doubt.", "r²SCAN+rVV10": -1.19, "CCSD(T) on a cluster": -0.82, "HSE06-D3(BJ)": -1.09, "rev-vdW-DF2": -1.23, "RPBE": -0.47, "ωB97M-V on a cluster": -0.99}, {"member": "Si", "note": "Its own record lists a doubt.", "r²SCAN+rVV10": -1.44, "CCSD(T) on a cluster": -1.16, "HSE06-D3(BJ)": -1.37, "rev-vdW-DF2": -1.44, "RPBE": -0.69, "ωB97M-V on a cluster": -1.34}, {"member": "Sn", "note": "In its only product the radical lies nearer the bond's other atom, so its value isn't this step's. One of its states has partly filled levels, and so no true spin state."}], "agreement": {"margin": 0.03, "all methods but CCSD(T) on a cluster and RPBE and ωB97M-V on a cluster": {"on_each_member's_sign": {"agree": 2, "disagree": 0}, "on_each_pair's_order": {"agree": 1, "disagree": 0}}, "all methods": {"on_each_member's_sign": {"agree": 2, "disagree": 0}, "on_each_pair's_order": {"agree": 1, "disagree": 0}}, "HSE06-D3(BJ) against r²SCAN+rVV10": {"on_each_member's_sign": {"agree": 2, "disagree": 0}, "on_each_pair's_order": {"agree": 1, "disagree": 0}, "mean_difference": 0.085, "mean_absolute_difference_as_percent_of_the_mean_size": 6.5, "mean_absolute_difference_in_changes_between_members_as_percent_of_their_mean_size": 12.0}, "rev-vdW-DF2 against r²SCAN+rVV10": {"on_each_member's_sign": {"agree": 2, "disagree": 0}, "on_each_pair's_order": {"agree": 1, "disagree": 0}, "mean_difference": -0.02, "mean_absolute_difference_as_percent_of_the_mean_size": 1.5, "mean_absolute_difference_in_changes_between_members_as_percent_of_their_mean_size": 16.0}, "CCSD(T) on a cluster against r²SCAN+rVV10": {"on_each_member's_sign": {"agree": 2, "disagree": 0}, "on_each_pair's_order": {"agree": 1, "disagree": 0}, "mean_difference": 0.325, "mean_absolute_difference_as_percent_of_the_mean_size": 24.7, "mean_absolute_difference_in_changes_between_members_as_percent_of_their_mean_size": 36.0}, "RPBE against r²SCAN+rVV10": {"on_each_member's_sign": {"agree": 2, "disagree": 0}, "on_each_pair's_order": {"agree": 1, "disagree": 0}, "mean_difference": 0.735, "mean_absolute_difference_as_percent_of_the_mean_size": 55.9, "mean_absolute_difference_in_changes_between_members_as_percent_of_their_mean_size": 12.0}, "ωB97M-V on a cluster against r²SCAN+rVV10": {"on_each_member's_sign": {"agree": 2, "disagree": 0}, "on_each_pair's_order": {"agree": 1, "disagree": 0}, "mean_absolute_difference_as_percent_of_the_mean_size": 11.4, "mean_absolute_difference_in_changes_between_members_as_percent_of_their_mean_size": 40.0}}}]}